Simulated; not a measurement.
{"formula": "HfNb2C3", "space_group": "Immm", "property": "plasma frequency and Fermi velocity", "method": {"name": "r²SCAN", "program": "The DFT code and BoltzTraP2 26.3.1", "known_error": "In our tests on 28 metals, its plasma frequencies missed the measured ones by 13% in the median and were mostly too high, most of all in the magnets Fe and FeSn, at 1.7 and 2.6 times the measured."}, "notes": ["BoltzTraP2 interpolated the bands from 454 irreducible k-points. The sums over the Fermi surface are at 300 K, without spin–orbit coupling. The plasma frequency is Drude's, unscreened. All electrons are taken to have one mean free path λ, which isn't calculated. Correlations that make electrons heavier are left out."], "structure": {"cell": {"a": 3.204, "b": 4.529, "c": 9.607}, "sites": [["Hf", "2a", 0, 0, 0], ["Nb", "4i", 0, 0, 0.3348], ["C", "2d", 0.5, 0, 0.5], ["C", "4j", 0.5, 0, 0.1687]], "relaxed_in": "r²SCAN", "starting_structure": "a calculated one from the Alexandria database"}, "values": {"plasma_frequency_eV": 6.08, "rms_fermi_velocity_1e5_m_per_s": 7.61, "resistivity_times_mean_free_path_1e-16_ohm_m2": 10.4, "lowest_plasma_frequency_eV": 5.34, "highest_plasma_frequency_eV": 6.64, "resistivity_times_mean_free_path_along_best_axis_1e-16_ohm_m2": 8.82, "resistivity_times_mean_free_path_along_worst_axis_1e-16_ohm_m2": 13.2}, "ground_state": {"method": "r²SCAN", "program": "dft", "energy_above_hull_meV_per_atom": 3, "magnetic_order": "none"}, "notes_on_the_results": {"notes": ["The plasma frequency is 6.64 eV along b, 6.19 along a and 5.34 along c, with a root mean square of 6.08. On their own k-mesh, these sums have 0.28 states per eV and atom at the Fermi level.", "The resistivity times λ is 8.82 × 10⁻¹⁶ Ω m² along b, 10.0 along a and 13.2 along c, with a harmonic mean of 10.4."]}, "run_times": {"this_property": ["r²SCAN single point with band energies, 3 runs (6 atoms, 576 k-points): from 13 s (bands at 320 k-points) to 19 s (bands at 454 k-points) on 4 vCPUs (AMD EPYC), summing to 46 s.", "BoltzTraP2, band interpolation and Boltzmann transport, 2 runs (6 atoms, 3 bands): 9 s (188 irreducible k-points) and 9 s (454 irreducible k-points) on 4 vCPUs (Intel Xeon).", "Together these used 4.3 vCPU-minutes."]}}